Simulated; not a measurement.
{"property": "formation energy and charge levels of a defect in a 2D semiconductor or insulator", "host": "monolayer WSe₂ (2H) under 2% biaxial compression", "formula": "WSe2", "defect": "Sb on a site of Se", "symbol": "Sb_Se", "series": ["Atoms on a site of Se, in monolayer WSe₂ under 2% biaxial compression, with what is put in changing", "Sb_Se in monolayer WSe₂, with the biaxial strain changing"], "method": "Plane-wave PAW DFT in our DFT code, on a free-standing monolayer that repeats only in its plane, with no symmetry and no vibrations. r²SCAN+rVV10 made 61 rough relaxations in a cell of 48 sites at one k-point, from different sites, remade bonds, random moves and net spins, and from the lowest neutral shapes among 120 relaxations in a learned potential. The search had no starts from the learned potential PET-MAD. In 3,051 other cases its starts gave a neutral form over 0.1 eV (4% of a typical gap) below the other first starts' in 1.0%, and such a form of another defect in 2.4%. That test covered only neutral states. r²SCAN+rVV10 relaxed the lowest few at each charge in the main cell of 108 sites at Γ, and HSE06, which has no dispersion here, relaxed the lowest few of those, and each charge's shape at the next. r²SCAN+rVV10 also tried HSE06's lowest. rev-vdW-DF2 relaxed only r²SCAN+rVV10's lowest, or failing that HSE06's. Each of these three functionals has its own lattice, which is strained and held. Forces were brought under 0.025 eV/Å. The charges from −2 to +2 were tried. The screened hybrid is a single point on HSE06's structure. It is r²SCAN with a share of exact exchange that follows the sheet's calculated screening, from 7% at short range to 100% at long range. Spin–orbit coupling is only in the values that name it, which are single points with any moment along the normal. Each listed charge's lowest state in the main cell was tested by our DFT code's search for lower electronic states. A charged cell is corrected to a lone defect by our own form of the dielectric-slab correction (after Komsa and others, Phys. Rev. X 4, 031044), with r²SCAN+rVV10's static polarisabilities and the far atoms' potentials.", "lab_check_and_known_error": "This kind missed its lab check for levels, sites and ionisation energies, and passed it for the type of doping. The levels were measured by tunnelling in Mo and W dichalcogenides on substrates, while these sheets are free, and are themselves uncertain by 0.1 to 0.35 eV. With spin–orbit shifts added, HSE06's one-electron levels missed 21 measured depths by 0.30 eV on average (14% of the gap, against a mark of 10%), mostly by being shallower, and ordered 87% of clearly different pairs rightly. Its charge transition levels missed 12 by 0.29 eV (15%), the screened hybrid's by 0.27 (14%), and both ordered only 55% rightly. HSE06 had the measured type of doping in 24 of 26 cases, and the site, shape or spin in 10 of 14, some of them measured on thicker crystals, and two hosts' ionisation energies missed by 3% on average. Before doubtful measurements were set aside those were 25 of 29, 10 of 15 and, for three hosts, 6%. No formation energy was checked against a measurement. In r²SCAN+rVV10, and mostly in Mo and W dichalcogenides, a cell about twice as large moved formation energies and levels by 0.02 eV on average (under 1% of the mean energy or gap), though a shallow carrier's can move by 0.2. In that functional VASP repeated 49 formation energies to 0.02 eV on average (0.7% of their mean size), and 99 levels to under 0.01 eV (0.3% of the gap). In 59 cases from across this kind, a search with three times the starts found an HSE06 state that was over 0.1 eV lower (4% of a typical gap) at 10 of 195 charges, by up to 0.85 eV, though at none in a Mo or W dichalcogenide.", "definitions": "A defect counts as named while its guests stay near their sites and no other atom leaves its own by most of a bond. Other defects of the same atoms, such as swaps, weren't searched in full. Charge transition levels are thermodynamic, between the lowest shapes and spins found at each charge, and include the weakly screened energy of charging a sheet in vacuum. Of the band gaps, only the screened hybrid's and G₀W₀'s have that energy too, so a level just beyond another method's edge (a negative depth) can be inside a free sheet's gap. The screened hybrid's depths can be a few tenths of an eV too large, as its gap is mostly wider than G₀W₀'s and lacks spin–orbit coupling. A substrate or a dielectric would narrow the gap, and make donors and acceptors shallower. A carrier spreads over the cell if its mean weight on the outer half of the atoms is over 60% of that on all. A charge that is only such a carrier isn't counted, and a method that doesn't hold a charge has no value for its levels. A defect that is positive at mid-gap acts as a donor, and one that is negative as an acceptor, while a neutral one may still be a deep trap. There two charges are given where a level lies within 0.1 eV, and a neutral defect's spread carrier counts as given up. The screening length is 2π times the in-plane polarisability. One-electron levels are Kohn–Sham eigenvalues above that method's valence band, aligned by the far atoms with no charge correction. They're among the ten bands on either side of the last filled one, less those that spread over the cell. Without spin or spin–orbit coupling each holds two electrons. HSE06's solid reservoirs have r²SCAN+rVV10's cells, which are scaled to its own minimum unless they hold layers, chains or molecules. In a limit that is rich in one of the host's elements, the monolayer sets the other's, and no further compound is considered. A method in which the monolayer is unstable against its elements has no such limits. Heights count from the bent sheet, and nearest atoms are in Å from the defect's middle, with z along the normal. Moments are Hirshfeld's. A small v is a vacancy.", "notes": ["Sb_Se(+1) has another spin within 0.05 eV in HSE06, so its spin is undecided.", "At the charge +2, HSE06 didn't hold a further hole at the defect.", "At the charge -2, r²SCAN+rVV10 didn't hold a further electron at the defect."], "host_values": {"lattice_constants_Å": {"HSE06": [3.221], "r²SCAN+rVV10": [3.233], "rev-vdW-DF2": [3.238]}, "bonds_in_HSE06_Å": {"W–Se": [2.51]}, "band_gap_eV": {"HSE06": 2.15, "screened hybrid": 2.67, "r²SCAN+rVV10": 1.77, "rev-vdW-DF2": 1.55, "r²SCAN+rVV10 with spin–orbit coupling": 1.42}, "valence_band_from_the_vacuum_eV": {"HSE06": -5.4, "screened hybrid": -5.7, "r²SCAN+rVV10": -5.26, "rev-vdW-DF2": -5.24, "r²SCAN+rVV10 with spin–orbit coupling": -5.03}, "static_screening_length_in_r²SCAN+rVV10_Å": 43.5, "formation_energy_eV_per_formula_unit": {"HSE06": -1.9, "r²SCAN+rVV10": -1.58, "rev-vdW-DF2": -1.44}}, "formation_energy_when_neutral_eV": {"from solid Sb (R-3m) and solid Se (P3_121)": {"HSE06": 2.43, "r²SCAN+rVV10": 2.39, "rev-vdW-DF2": 2.21}, "on the two limits": "They are lower bounds, since a guest's own compounds with the host's elements may form first, which can raise them by several eV.", "W-rich, with Sb from solid Sb (R-3m)": {"HSE06": 1.48, "r²SCAN+rVV10": 1.6, "rev-vdW-DF2": 1.49}, "Se-rich, with Sb from solid Sb (R-3m)": {"HSE06": 2.43, "r²SCAN+rVV10": 2.39, "rev-vdW-DF2": 2.21}}, "charge_with_the_Fermi_level_at_mid_gap": {"HSE06": "-1", "screened hybrid": "-1", "r²SCAN+rVV10": "-1", "rev-vdW-DF2": "-1"}, "charges_stable_within_the_gap": {"HSE06": [0, -1], "screened hybrid": [1, 0, -1]}, "charge_transition_levels": [{"transition": "(+1/0)", "from_the_vacuum_eV": {"HSE06": -5.52, "screened hybrid": -5.52, "r²SCAN+rVV10": -5.49, "rev-vdW-DF2": -5.48}, "above_the_valence_band_eV": {"HSE06": -0.12, "screened hybrid": 0.18, "r²SCAN+rVV10": -0.22, "rev-vdW-DF2": -0.24}, "below_the_conduction_band_eV": {"HSE06": 2.27, "screened hybrid": 2.49, "r²SCAN+rVV10": 1.99, "rev-vdW-DF2": 1.79}}, {"transition": "(0/-1)", "from_the_vacuum_eV": {"HSE06": -4.63, "screened hybrid": -4.64, "r²SCAN+rVV10": -4.64, "rev-vdW-DF2": -4.65, "r²SCAN+rVV10 with spin–orbit coupling": -4.57}, "above_the_valence_band_eV": {"HSE06": 0.77, "screened hybrid": 1.06, "r²SCAN+rVV10": 0.62, "rev-vdW-DF2": 0.59, "r²SCAN+rVV10 with spin–orbit coupling": 0.45}, "below_the_conduction_band_eV": {"HSE06": 1.38, "screened hybrid": 1.61, "r²SCAN+rVV10": 1.14, "rev-vdW-DF2": 0.96, "r²SCAN+rVV10 with spin–orbit coupling": 0.97}}], "agreement_of_the_methods": "HSE06, r²SCAN+rVV10 and rev-vdW-DF2 agree on the sign of the formation energy from the elements, and span 0.22 eV, or 9% of the largest. HSE06, screened hybrid, r²SCAN+rVV10 and rev-vdW-DF2 agree on its charge at mid-gap. From the vacuum, the 4 functionals' (+1/0) levels span 0.04 eV, or 2% of HSE06's gap. From the vacuum, the 4 functionals' (0/-1) levels span 0.02 eV, or 1% of HSE06's gap.", "states": [{"charge": 1, "method": "HSE06", "net_spin_μB": 2, "structure": "One Sb lies 0.43 Å outwards from a site of Se, with 3 W at 2.80 Å.", "largest_moments_μB": ["Sb 0.38", "W 0.22", "W 0.22", "W 0.22", "W 0.06", "W 0.06", "W 0.06"], "Bader_charges_e": ["Sb +0.21"], "one_electron_levels_in_the_gap_eV": {"HSE06": ["0.44 (×2): down, empty, 51% on W, 31% on Se, 18% on Sb"]}, "charge_correction_eV": 0.76, "nearest_atoms": ["Sb 0.00 0.00 2.10", "W -1.57 0.90 -0.04", "W 1.57 0.91 -0.04", "W 0.00 -1.81 -0.04", "Se -1.60 2.78 1.67", "Se 1.60 -2.77 1.67", "Se 3.20 0.00 1.67", "Se 1.60 2.78 1.67", "Se -3.21 0.00 1.67", "Se -1.61 -2.77 1.67", "Se 0.00 0.00 -1.75"], "next_states_found": [{"higher_by_eV": {"HSE06": 0.04}, "net_spin_μB": 0, "structure": "One Sb lies 0.42 Å outwards from a site of Se, with 3 W at 2.77 and 2.81 (×2) Å."}]}, {"charge": 0, "method": "HSE06", "net_spin_μB": 1, "structure": "One Sb lies 0.38 Å outwards from a site of Se, with 3 W at 2.75 and 2.78 (×2) Å.", "largest_moments_μB": ["Sb 0.20", "W 0.20", "W 0.20"], "Bader_charges_e": ["Sb +0.10"], "one_electron_levels_in_the_gap_eV": {"HSE06": ["0.65: down, empty, 49% on W, 30% on Se, 20% on Sb"], "r²SCAN+rVV10 with spin–orbit coupling": ["0.17: empty"]}, "nearest_atoms": ["Sb 0.00 0.00 2.06", "W -1.56 0.98 -0.01", "W 1.56 0.98 -0.02", "W 0.00 -1.84 0.01", "Se 3.18 0.02 1.68", "Se -3.19 0.02 1.68", "Se -1.60 2.83 1.68", "Se 1.60 2.83 1.68", "Se 1.61 -2.79 1.69", "Se -1.61 -2.79 1.70", "Se 0.00 0.01 -1.69"]}, {"charge": -1, "method": "HSE06", "net_spin_μB": 0, "structure": "One Sb lies 0.32 Å outwards from a site of Se, with 3 W at 2.73 Å.", "Bader_charges_e": ["Sb -0.03"], "one_electron_levels_in_the_gap_eV": {"HSE06": ["0.21 (×2): filled, 58% on W, 29% on Se, 13% on Sb"], "r²SCAN+rVV10 with spin–orbit coupling": ["0.16 (×2): filled"]}, "charge_correction_eV": 0.78, "nearest_atoms": ["Sb 0.00 0.00 2.03", "W 0.00 -1.87 0.03", "W -1.62 0.93 0.04", "W 1.62 0.93 0.03", "Se 1.62 -2.80 1.71", "Se 3.23 0.00 1.71", "Se -1.62 -2.80 1.71", "Se -1.62 2.80 1.71", "Se 1.62 2.80 1.71", "Se -3.23 0.00 1.71", "Se 0.00 0.00 -1.62"]}], "run_times": ["r²SCAN+rVV10 single point in our DFT code (48 atoms): 22 s on 4 vCPUs (AMD EPYC).", "r²SCAN+rVV10 rough relaxations of the search, up to eight in turn, in our DFT code, 15 runs (48 atoms): 43 to 1,953 s each on 4 vCPUs (AMD EPYC 9755).", "relaxations with a learned potential, and not DFT (48 atoms): 5 s on one shared H100.", "r²SCAN+rVV10 single point in our DFT code, 5 runs (108 atoms): 86 to 139 s each on 16 vCPUs (AMD EPYC 9755, Intel Xeon, Intel Xeon 6975P-C).", "r²SCAN+rVV10 relaxation in our DFT code, 6 runs (108 atoms): 93 to 473 s each on 16 vCPUs (AMD EPYC 9755, Intel Xeon 6975P-C).", "HSE06 single point in our DFT code (108 atoms): 206 s on 16 vCPUs (Intel Xeon).", "HSE06 relaxation in our DFT code, 6 runs (108 atoms): 14 to 25 s each on one H100.", "HSE06 search for a lower electronic state in our DFT code, 4 runs (108 atoms): 40 to 58 s each on one H100.", "r²SCAN+rVV10 search for a lower electronic state in our DFT code, 4 runs (108 atoms): 435 to 893 s each on 16 vCPUs (AMD EPYC 9755, Intel Xeon 6975P-C).", "screened hybrid single point in our DFT code (108 atoms): 26 s on one H100.", "screened hybrid single point with a search for a lower electronic state in our DFT code, 3 runs (108 atoms): 45 to 109 s each on one H100.", "rev-vdW-DF2 single point in our DFT code (108 atoms): 39 s on 16 vCPUs (Intel Xeon).", "rev-vdW-DF2 relaxation with a search for a lower electronic state in our DFT code, 3 runs (108 atoms): 105 to 311 s each on 16 vCPUs (AMD EPYC 9755, Intel Xeon 6975P-C).", "r²SCAN+rVV10 spin–orbit single point in our DFT code (108 atoms): 21 s on one H100.", "r²SCAN+rVV10 spin–orbit single point with a search for a lower electronic state in our DFT code, 3 runs (108 atoms): 20 to 48 s each on one H100."]}